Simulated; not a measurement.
{"property": "adsorption energy", "adsorbate": "W(CO)6", "adsorbate_name": "hexacarbonyltungsten", "adsorbate_formula": "C6O6W", "surface": "a free monolayer of WS₂", "series": ["Adsorption of compounds of W on a free monolayer of WS₂, changing the ligands", "Adsorption of W(CO)6 on layered materials, changing the material"], "definition": "The energy of the slab with one adsorbate, less those of the relaxed clean slab and the free adsorbate, so that a negative one means binding. It has no zero-point, thermal or spin–orbit term.", "method": "Plane-wave PAW DFT, with a dipole correction and Gaussian smearing of 0.01 eV, extrapolated to none. r²SCAN+rVV10 relaxed the slabs at a cutoff of 570 eV with a shifted 2×2 mesh. rev-vdW-DF2, RPBE-D3, HSE06-D3 and ωB97M-V are self-consistent single points on those structures, at 510 eV (570 for ωB97M-V). D3 is the dftd3 library's, with zero damping for RPBE and Becke–Johnson damping for HSE06. The free adsorbate is in a box, at Γ, relaxed from a conformer that the learned potential OrbMol chose. The DFT code's cutoffs are the middle of a smooth edge, and its single points have its search for lower electronic states. The slab's runs have no spin, and that with the adsorbate was tested for a magnetic state.", "slab": "The sheet has the bulk crystal's lattice, and one atom is held so that it can't drift. Its cell has 32 S and 16 W, and one adsorbate on one side, which is 0.72 per nm².", "search": "The learned potential PET-MAD with D3 and another learned potential proposed poses from 240 starts and 54 further moves. DFT took a few steps in 10 trials, and went on to relax 4. The search was for the whole molecule, and didn't look for its reactions, whose products may lie much lower. Starts were put in contact, so a barrier may lie between the gas and a structure here.", "known_errors": "Against 9 measured energies of hydrocarbons, N₂ and CO on graphite or graphene, r²SCAN+rVV10 passed our check. It missed them by 0.01 eV on average (3% of their mean), and changes between like cases by 0.02 eV (7%). The other methods' errors in the energies were 6% in rev-vdW-DF2 and 6% in RPBE-D3. None of those adsorbates had W, so this case counts as unchecked. In 76 adsorptions of molecules on silicon and, less often, its oxide and nitride, mostly weak ones, the mean differences from our values corrected to CCSD(T) were 8% (0.05 eV) for r²SCAN+rVV10, 10% for rev-vdW-DF2, 12% for ωB97M-V, 15% for RPBE-D3 and 17% for HSE06-D3. In 70 random cases, two searches that were at least as thorough as this one differed by over 0.05 eV in five (by up to 1.2 eV, or about 50%), and in a sixth only one of them found a minimum with the molecule whole. So a lower structure is missed in a few per cent or more. In 25 cases, 1.3 to 2 times the area moved the energy by 0.02 eV on average (1%), and 0.19 at most. In 27 cases on nine crystalline faces, a slab half as thick again moved it by 0.01 eV on average (1%) and 0.08 at most, but on rutile TiO₂(110) the thickness moved it by up to 0.3 eV (12%).", "adsorption_energy_eV": {"r²SCAN+rVV10": -0.37, "rev-vdW-DF2": -0.33, "RPBE-D3": -0.45, "HSE06-D3": -0.63, "ωB97M-V": -0.45}, "agreement": "The 5 functionals agree on the sign. They span 0.30 eV, or 81% of r²SCAN+rVV10's value.", "in_r²SCAN+rVV10": {"geometry": {"about": "A bond here is a distance within 0.4 Å of the sum of two covalent radii, or 0.3 Å with H.", "binding": "No atom of it is within bonding distance of the surface, and it has no ordinary hydrogen bond.", "pair_that_comes_nearest_to_a_bond_ang": {"adsorbate O to surface S": 3.38}, "height_of_its_lowest_O_over_the_outermost_S_ang": 2.96, "largest_move_in_the_slab_but_for_H_ang": {"S": 0.01}, "shortest_distance_to_its_periodic_images_ang": 8.23}, "parts_of_the_energy_eV": {"straining_the_slab": 0.0, "straining_the_adsorbate": 0.01, "joining_the_two_in_those_shapes": -0.38}, "rVV10's_term_within_the_whole_eV": -0.33, "bader_charges_e": {"net_on_the_adsorbate's_atoms": -0.03}, "dipole_of_the_free_adsorbate_debye": 0.0, "shift_of_the_vacuum_level_on_adsorption_eV": -0.03, "structure": {"about": "In Å, from the slab's nearest atom, with z along the outward normal.", "cell_ang": [[12.682, 0.0, 0.0], [-6.341, 10.983, 0.0], [0.0, 0.0, 24.0]], "adsorbate": ["W 3.16 -1.78 4.71", "C 2.16 -0.41 3.56", "O 1.58 0.38 2.96", "C 1.50 -1.95 5.89", "O 0.57 -2.04 6.56", "C 3.82 -0.24 5.88", "O 4.19 0.62 6.53", "C 2.47 -3.35 3.58", "O 2.08 -4.25 2.99", "C 4.85 -1.61 3.57", "O 5.83 -1.52 2.98", "C 4.14 -3.11 5.92", "O 4.69 -3.84 6.60"], "nearest_atoms_of_the_slab": ["S 0.00 0.00 0.00", "S 3.18 0.00 0.00", "S 6.34 0.00 0.00", "S 1.59 -2.74 0.00", "S 4.75 -2.75 0.00", "S 3.18 -5.49 0.00", "S 1.59 2.75 0.01", "S 7.93 -2.74 0.01", "S 0.00 -5.49 0.01", "W 1.59 0.92 -1.56"]}}, "orbital_levels_from_the_vacuum_eV": {"about": "A thin slab's edges differ from a thick crystal's, and may be those of either face. An empty level within 1.2 eV of the vacuum is left out.", "r²SCAN+rVV10": {"clean_slab_over_the_whole_zone": {"highest_filled": -5.95, "lowest_empty": -3.98}, "free_adsorbate": {"highest_filled": -6.6, "lowest_empty": -2.74}, "clean_slab_on_the_mesh": {"highest_filled": -6.01, "lowest_empty": -3.9}, "with_the_adsorbate_on_the_mesh": {"highest_filled": -5.97, "lowest_empty": -3.87, "shares_of_those_on_the_adsorbate": [0.01, 0.0]}}, "HSE06": {"clean_slab_over_the_whole_zone": {"highest_filled": -6.12, "lowest_empty": -3.79}, "free_adsorbate": {"highest_filled": -6.92, "lowest_empty": -2.38}, "clean_slab_on_the_mesh": {"highest_filled": -6.19, "lowest_empty": -3.69}, "with_the_adsorbate_on_the_mesh": {"highest_filled": -6.17, "lowest_empty": -3.68, "shares_of_those_on_the_adsorbate": [0.0, 0.0]}}}, "runs_below": "They are those on the slab with its adsorbate, and any that ran out of memory. The references' had like inputs, and are left out with their warnings. The first steps were stopped after six on purpose, which the DFT code can call a failure.", "run_times": ["relaxations with a learned potential, and not DFT (61 atoms): 19 s on one shared H100.", "search for poses with the learned potential PET-MAD-S 1.6.0 and D3 (61 atoms): 567 s on 16 vCPUs (AMD EPYC).", "r²SCAN+rVV10 first steps from several poses in the DFT code, 3 runs (61 atoms): 228 to 487 s each on 8 vCPUs (AMD EPYC).", "r²SCAN+rVV10 relaxation, 4 runs (61 atoms): 48 to 311 s each on 8 vCPUs (AMD EPYC, Intel Xeon).", "r²SCAN+rVV10 single point, 2 runs (61 atoms): 349 to 417 s each on 8 vCPUs (AMD EPYC, Intel Xeon).", "rev-vdW-DF2 and RPBE single points (61 atoms): 75 s on 8 vCPUs (Intel Xeon).", "HSE06 single point (61 atoms): 1,019 s on 8 vCPUs (AMD EPYC).", "run in the DFT code that needed more memory: 2,491 s on 8 vCPUs (AMD EPYC).", "ωB97M-V single point (61 atoms): 1,804 s on 16 vCPUs (AMD EPYC)."]}